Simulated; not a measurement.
{"property": "formation energy and charge levels of a defect in a 2D semiconductor or insulator", "host": "monolayer MoSe₂ (2H)", "formula": "MoSe2", "defect": "As on a site of Mo", "symbol": "As_Mo", "series": ["Atoms on a site of Mo, in monolayer MoSe₂, with what is put in changing", "Monolayers with As on the site of a cation, with the host changing"], "method": "Plane-wave PAW DFT in our DFT code, on a free-standing monolayer that repeats only in its plane, with no symmetry and no vibrations. r²SCAN+rVV10 made 83 rough relaxations in a cell of 48 sites at one k-point, from different sites, remade bonds, random moves and net spins, and from the lowest neutral shapes among 120 relaxations in a learned potential. The search had no starts from the learned potential PET-MAD. In 3,051 other cases its starts gave a neutral form over 0.1 eV (4% of a typical gap) below the other first starts' in 1.0%, and such a form of another defect in 2.4%. That test covered only neutral states. r²SCAN+rVV10 relaxed the lowest few at each charge in the main cell of 108 sites at Γ, and HSE06, which has no dispersion here, relaxed the lowest few of those, and each charge's shape at the next. r²SCAN+rVV10 also tried HSE06's lowest. rev-vdW-DF2 relaxed only r²SCAN+rVV10's lowest, or failing that HSE06's. Each of these three functionals has its own lattice, which is held. Forces were brought under 0.025 eV/Å. The charges from −2 to +2 were tried. The screened hybrid is a single point on HSE06's structure. It is r²SCAN with a share of exact exchange that follows the sheet's calculated screening, from 6% at short range to 100% at long range. Spin–orbit coupling is only in the values that name it, which are single points with any moment along the normal. Each listed charge's lowest state in the main cell was tested by our DFT code's search for lower electronic states. A charged cell is corrected to a lone defect by our own form of the dielectric-slab correction (after Komsa and others, Phys. Rev. X 4, 031044), with r²SCAN+rVV10's static polarisabilities and the far atoms' potentials.", "lab_check_and_known_error": "This kind missed its lab check for levels, sites and ionisation energies, and passed it for the type of doping. The levels were measured by tunnelling in Mo and W dichalcogenides on substrates, while these sheets are free, and are themselves uncertain by 0.1 to 0.35 eV. With spin–orbit shifts added, HSE06's one-electron levels missed 21 measured depths by 0.30 eV on average (14% of the gap, against a mark of 10%), mostly by being shallower, and ordered 87% of clearly different pairs rightly. Its charge transition levels missed 12 by 0.29 eV (15%), the screened hybrid's by 0.27 (14%), and both ordered only 55% rightly. HSE06 had the measured type of doping in 24 of 26 cases, and the site, shape or spin in 10 of 14, some of them measured on thicker crystals, and two hosts' ionisation energies missed by 3% on average. Before doubtful measurements were set aside those were 25 of 29, 10 of 15 and, for three hosts, 6%. No formation energy was checked against a measurement. In r²SCAN+rVV10, and mostly in Mo and W dichalcogenides, a cell about twice as large moved formation energies and levels by 0.02 eV on average (under 1% of the mean energy or gap), though a shallow carrier's can move by 0.2. In that functional VASP repeated 49 formation energies to 0.02 eV on average (0.7% of their mean size), and 99 levels to under 0.01 eV (0.3% of the gap). In 59 cases from across this kind, a search with three times the starts found an HSE06 state that was over 0.1 eV lower (4% of a typical gap) at 10 of 195 charges, by up to 0.85 eV, though at none in a Mo or W dichalcogenide.", "definitions": "A defect counts as named while its guests stay near their sites and no other atom leaves its own by most of a bond. Other defects of the same atoms, such as swaps, weren't searched in full. Charge transition levels are thermodynamic, between the lowest shapes and spins found at each charge, and include the weakly screened energy of charging a sheet in vacuum. Of the band gaps, only the screened hybrid's and G₀W₀'s have that energy too, so a level just beyond another method's edge (a negative depth) can be inside a free sheet's gap. The screened hybrid's depths can be a few tenths of an eV too large, as its gap is mostly wider than G₀W₀'s and lacks spin–orbit coupling. A substrate or a dielectric would narrow the gap, and make donors and acceptors shallower. A carrier spreads over the cell if its mean weight on the outer half of the atoms is over 60% of that on all. A charge that is only such a carrier isn't counted, and a method that doesn't hold a charge has no value for its levels. A defect that is positive at mid-gap acts as a donor, and one that is negative as an acceptor, while a neutral one may still be a deep trap. There two charges are given where a level lies within 0.1 eV, and a neutral defect's spread carrier counts as given up. The screening length is 2π times the in-plane polarisability. One-electron levels are Kohn–Sham eigenvalues above that method's valence band, aligned by the far atoms with no charge correction. They're among the ten bands on either side of the last filled one, less those that spread over the cell. Without spin or spin–orbit coupling each holds two electrons. HSE06's solid reservoirs have r²SCAN+rVV10's cells, which are scaled to its own minimum unless they hold layers, chains or molecules. In a limit that is rich in one of the host's elements, the monolayer sets the other's, and no further compound is considered. A method in which the monolayer is unstable against its elements has no such limits. Heights count from the bent sheet, and nearest atoms are in Å from the defect's middle, with z along the normal. Moments are Hirshfeld's. A small v is a vacancy.", "notes": ["As_Mo(-1) is counted, in r²SCAN+rVV10 and the runs that start from it, with another shape. There: One As lies 0.57 Å sideways from a site of Mo, with 4 Se at 2.52 Å and 2 Mo at 2.91 Å. From it, that site's other neighbours are 2 Se at 3.01 and 3.03 Å.", "In r²SCAN+rVV10 the level to the charge +2 lies well inside the valence band, and isn't listed.", "In the screened hybrid the charge -2 is stable over less than 0.15 eV, which is within the method's error."], "host_values": {"lattice_constants_Å": {"HSE06": [3.281], "r²SCAN+rVV10": [3.304], "rev-vdW-DF2": [3.304]}, "bonds_in_HSE06_Å": {"Mo–Se": [2.51]}, "band_gap_eV": {"HSE06": 1.98, "screened hybrid": 2.44, "r²SCAN+rVV10": 1.57, "rev-vdW-DF2": 1.49, "r²SCAN+rVV10 with spin–orbit coupling": 1.46, "G₀W₀ from r²SCAN, on HSE06's structure": 2.18}, "valence_band_from_the_vacuum_eV": {"HSE06": -5.72, "screened hybrid": -5.99, "r²SCAN+rVV10": -5.58, "rev-vdW-DF2": -5.53, "r²SCAN+rVV10 with spin–orbit coupling": -5.48}, "static_screening_length_in_r²SCAN+rVV10_Å": 49.5, "carriers_trapped_by_the_perfect_sheet": {"about": "In the same cells and methods, the sheet with no defect was searched for a pair of holes or of electrons that traps itself, from joined atoms and broken bonds, and in HSE06 for a single carrier, from a few distortions. A positive depth means that they are lower trapped than in the band, and a negative one that the state is metastable. No barrier to trapping was calculated, and none of this was checked against a measurement.", "states": [{"carriers": "an electron", "structure_in_HSE06": "No bond is made or broken. The largest moment is 0.53 μB, on Mo.", "transition": "(0/-1)", "below_the_conduction_band_eV": {"HSE06": -0.29, "screened hybrid": -0.07}}]}, "formation_energy_eV_per_formula_unit": {"HSE06": -2.31, "r²SCAN+rVV10": -2.05, "rev-vdW-DF2": -1.85}}, "formation_energy_when_neutral_eV": {"from solid As (R-3m) and bcc Mo": {"HSE06": 5.19, "r²SCAN+rVV10": 4.83, "rev-vdW-DF2": 4.59}, "on the two limits": "They are lower bounds, since a guest's own compounds with the host's elements may form first, which can raise them by several eV.", "Mo-rich, with As from solid As (R-3m)": {"HSE06": 5.19, "r²SCAN+rVV10": 4.83, "rev-vdW-DF2": 4.59}, "Se-rich, with As from solid As (R-3m)": {"HSE06": 2.88, "r²SCAN+rVV10": 2.79, "rev-vdW-DF2": 2.74}}, "charge_with_the_Fermi_level_at_mid_gap": {"HSE06": "0 or -1", "screened hybrid": "0", "r²SCAN+rVV10": "0", "rev-vdW-DF2": "0 or -1"}, "charges_stable_within_the_gap": {"HSE06": [1, 0, -1], "screened hybrid": [1, 0, -1, -2]}, "charge_transition_levels": [{"transition": "(+1/0)", "from_the_vacuum_eV": {"HSE06": -5.47, "screened hybrid": -5.51, "r²SCAN+rVV10": -5.53, "rev-vdW-DF2": -5.55, "r²SCAN+rVV10 with spin–orbit coupling": -5.53}, "above_the_valence_band_eV": {"HSE06": 0.25, "screened hybrid": 0.47, "r²SCAN+rVV10": 0.05, "rev-vdW-DF2": -0.02, "r²SCAN+rVV10 with spin–orbit coupling": -0.05}, "below_the_conduction_band_eV": {"HSE06": 1.72, "screened hybrid": 1.96, "r²SCAN+rVV10": 1.52, "rev-vdW-DF2": 1.51, "r²SCAN+rVV10 with spin–orbit coupling": 1.51}}, {"transition": "(0/-1)", "caution": "Some of these results are doubtful; see the notes after them.", "from_the_vacuum_eV": {"HSE06": -4.67, "screened hybrid": -4.63, "r²SCAN+rVV10": -4.69, "rev-vdW-DF2": -4.76, "r²SCAN+rVV10 with spin–orbit coupling": -4.68}, "above_the_valence_band_eV": {"HSE06": 1.05, "screened hybrid": 1.36, "r²SCAN+rVV10": 0.89, "rev-vdW-DF2": 0.78, "r²SCAN+rVV10 with spin–orbit coupling": 0.8}, "below_the_conduction_band_eV": {"HSE06": 0.93, "screened hybrid": 1.08, "r²SCAN+rVV10": 0.68, "rev-vdW-DF2": 0.72, "r²SCAN+rVV10 with spin–orbit coupling": 0.66}, "notes_on_the_results": {"caution": ["At the charge -1, r²SCAN+rVV10 has another shape or spin than HSE06, and rev-vdW-DF2 starts from that."]}}, {"transition": "(-1/-2)", "from_the_vacuum_eV": {"HSE06": -3.56, "screened hybrid": -3.61, "r²SCAN+rVV10": -3.57, "rev-vdW-DF2": -3.59, "r²SCAN+rVV10 with spin–orbit coupling": -3.56}, "above_the_valence_band_eV": {"HSE06": 2.16, "screened hybrid": 2.38, "r²SCAN+rVV10": 2.01, "rev-vdW-DF2": 1.94, "r²SCAN+rVV10 with spin–orbit coupling": 1.92}, "below_the_conduction_band_eV": {"HSE06": -0.19, "screened hybrid": 0.06, "r²SCAN+rVV10": -0.44, "rev-vdW-DF2": -0.45, "r²SCAN+rVV10 with spin–orbit coupling": -0.46}, "notes_on_the_results": {"caution": ["In HSE06 and the screened hybrid the perfect sheet's own level for trapped electrons is deeper than this one or within 0.2 eV of it, so in this step the defect holds them little better, if at all. At the charge -1, r²SCAN+rVV10 has another shape or spin than HSE06, and rev-vdW-DF2 starts from that."]}}], "agreement_of_the_methods": "HSE06, r²SCAN+rVV10 and rev-vdW-DF2 agree on the sign of the formation energy from the elements, and span 0.60 eV, or 12% of the largest. HSE06, screened hybrid, r²SCAN+rVV10 and rev-vdW-DF2 agree on its charge at mid-gap, though a level lies close to there. From the vacuum, the 4 functionals' (+1/0) levels span 0.08 eV, or 4% of HSE06's gap. From the vacuum, the 4 functionals' (0/-1) levels span 0.13 eV, or 7% of HSE06's gap. From the vacuum, the 4 functionals' (-1/-2) levels span 0.05 eV, or 3% of HSE06's gap.", "states": [{"charge": 1, "method": "HSE06", "net_spin_μB": 2, "structure": "One As lies on a site of Mo, with 6 Se at 2.58 Å.", "largest_moments_μB": ["Mo 0.35", "Mo 0.35", "Mo 0.35", "Mo 0.35", "Mo 0.35", "Mo 0.35"], "Bader_charges_e": ["As +0.71"], "one_electron_levels_in_the_gap_eV": {"HSE06": ["1.01: up, empty, 65% on Se, 26% on Mo, 8% on As", "1.51: up, empty, 74% on Mo, 25% on Se", "1.84 (×2): up, empty, 61% on Mo, 34% on Se, 5% on As", "0.85 (×2): down, empty, 67% on Mo, 31% on Se", "1.41: down, empty, 51% on Se, 44% on Mo, 5% on As"], "r²SCAN+rVV10 with spin–orbit coupling": ["0.36: empty", "0.43: empty", "0.60: empty", "0.88: empty", "1.09: empty", "1.34: empty", "1.41: empty"]}, "charge_correction_eV": 0.71, "nearest_atoms": ["As 0.00 0.00 0.00", "Se 0.00 2.01 -1.61", "Se 1.74 -1.01 1.61", "Se -1.75 -1.01 -1.61", "Se 0.00 2.02 1.61", "Se 1.74 -1.01 -1.61", "Se -1.75 -1.01 1.61", "Mo 3.41 -0.03 0.00", "Mo -1.68 2.97 0.00", "Mo 1.73 -2.94 0.00", "Mo 1.68 2.97 0.00", "Mo -3.41 -0.03 0.00", "Mo -1.73 -2.94 0.00"], "next_states_found": [{"higher_by_eV": {"HSE06": 0.05}, "net_spin_μB": 2, "structure": "One As lies 0.27 Å along the normal and 0.71 Å sideways from a site of Mo, with 5 Se at 2.45 (×2), 2.50 (×2) and 2.67 Å and 2 Mo at 2.77 Å. From it, that site's other neighbours are 1 Se at 3.47 Å."}, {"higher_by_eV": {"HSE06": 0.06}, "net_spin_μB": 0, "structure": "One As lies on a site of Mo, with 6 Se at 2.58 Å. Its moments are opposed (a broken-symmetry state), so this isn't a true gap between multiplets."}]}, {"charge": 0, "method": "HSE06", "net_spin_μB": 1, "structure": "One As lies 0.51 Å sideways from a site of Mo, with 4 Se at 2.51 Å and 2 Mo at 2.93 Å. From it, that site's other neighbours are 2 Se at 2.98 and 3.01 Å.", "largest_moments_μB": ["Mo 0.35", "Mo 0.34", "Mo 0.28", "Mo 0.28"], "Bader_charges_e": ["As +0.55"], "one_electron_levels_in_the_gap_eV": {"HSE06": ["0.10 (×2): up, filled, 64% on Se, 34% on Mo", "0.19: up, filled, 72% on Mo, 26% on Se", "1.16: up, empty, 60% on Se, 34% on Mo, 7% on As", "1.68: up, empty, 74% on Mo, 25% on Se", "0.00: down, filled, 87% on Se, 11% on Mo", "0.14: down, filled, 48% on Se, 46% on Mo, 6% on As", "1.05: down, empty, 71% on Mo, 27% on Se", "1.50: down, empty, 50% on Mo, 46% on Se"], "r²SCAN+rVV10 with spin–orbit coupling": ["0.01 (×2): filled", "0.05: filled", "0.15: filled", "0.56: empty", "0.76: empty", "0.98: empty", "1.26: empty"]}, "nearest_atoms": ["As 0.00 0.00 -0.01", "Se 1.82 -0.49 -1.67", "Se -1.82 -0.49 -1.67", "Se 1.81 -0.48 1.66", "Se -1.81 -0.48 1.66", "Se 0.00 2.52 -1.60", "Se 0.00 2.53 1.62", "Mo 1.67 -2.40 0.00", "Mo -1.67 -2.40 0.00", "Mo -1.64 3.48 0.00", "Mo 1.63 3.48 0.00", "Mo 3.42 0.45 0.00", "Mo -3.42 0.45 0.00", "Se 0.00 -3.30 -1.66", "Se 0.00 -3.30 1.66"], "next_states_found": [{"higher_by_eV": {"HSE06": 0.02}, "net_spin_μB": 1, "structure": "One As lies 0.08 Å sideways from a site of Mo, with 6 Se at 2.55 (×4) and 2.64 (×2) Å."}, {"higher_by_eV": {"HSE06": 0.22}, "net_spin_μB": 3, "structure": "One As lies 0.36 Å along the normal from a site of Mo, with 6 Se at 2.48 (×3) and 2.81 (×3) Å."}]}, {"charge": -1, "method": "HSE06", "net_spin_μB": 0, "structure": "One As lies on a site of Mo, with 6 Se at 2.56 Å.", "Bader_charges_e": ["As +0.78"], "one_electron_levels_in_the_gap_eV": {"HSE06": ["0.47 (×2): filled, 68% on Mo, 30% on Se", "1.40: empty, 60% on Se, 33% on Mo, 7% on As"], "r²SCAN+rVV10 with spin–orbit coupling": ["0.13 (×2): filled", "0.18 (×2): filled", "0.42 (×2): filled", "0.99 (×2): empty"]}, "charge_correction_eV": 0.71, "nearest_atoms": ["As 0.00 0.00 -0.01", "Se 1.72 -1.00 1.59", "Se -1.74 -1.00 1.59", "Se 1.72 -1.00 -1.60", "Se -0.01 2.00 -1.59", "Se -0.01 2.00 1.59", "Se -1.74 -1.00 -1.59", "Mo 3.39 -0.01 0.00", "Mo 1.68 2.95 0.00", "Mo 1.70 -2.94 0.00", "Mo -1.72 -2.94 0.00", "Mo -3.41 -0.01 0.00", "Mo -1.70 2.95 0.00"], "next_states_found": [{"higher_by_eV": {"HSE06": 0.06}, "net_spin_μB": 0, "structure": "One As lies 0.51 Å sideways from a site of Mo, with 4 Se at 2.50 Å and 2 Mo at 2.94 Å. From it, that site's other neighbours are 2 Se at 2.92 and 2.95 Å."}, {"higher_by_eV": {"HSE06": 0.25}, "net_spin_μB": 2, "structure": "One As lies 0.50 Å sideways from a site of Mo, with 4 Se at 2.54 Å and 2 Mo at 2.92 Å. From it, that site's other neighbours are 2 Se at 3.02 Å."}]}, {"charge": -2, "method": "HSE06", "net_spin_μB": 1, "structure": "One As lies 0.52 Å sideways from a site of Mo, with 4 Se at 2.53 Å and 2 Mo at 2.91 Å. From it, that site's other neighbours are 2 Se at 2.98 Å.", "largest_moments_μB": ["Mo 0.56", "Mo 0.56", "Mo -0.30", "Mo -0.30", "Se 0.11", "Se 0.11", "Mo 0.08"], "Bader_charges_e": ["As +0.58"], "one_electron_levels_in_the_gap_eV": {"HSE06": ["0.02: up, filled, 62% on Mo, 32% on Se, 6% on As", "0.19: up, filled, 87% on Se, 10% on Mo", "0.29: up, filled, 52% on Mo, 45% on Se", "0.50: up, filled, 68% on Mo, 30% on Se", "0.91: up, filled, 61% on Se, 33% on Mo, 7% on As", "0.09: down, filled, 65% on Mo, 30% on Se, 5% on As", "0.42: down, filled, 87% on Se, 10% on Mo", "0.51: down, filled, 60% on Se, 33% on Mo, 7% on As", "0.62: down, filled, 70% on Mo, 28% on Se", "1.73: down, empty, 49% on Mo, 48% on Se"], "r²SCAN+rVV10 with spin–orbit coupling": ["0.02: filled", "0.23 (×2): filled", "0.37 (×2): filled", "0.48: filled", "0.62: filled", "0.88: filled", "1.28: empty"]}, "charge_correction_eV": 2.93, "nearest_atoms": ["As 0.00 0.00 0.00", "Se 1.33 -1.32 1.71", "Se -0.48 1.81 1.71", "Se -0.48 1.81 -1.71", "Se 1.33 -1.32 -1.71", "Se -2.17 -1.25 1.61", "Se -2.17 -1.25 -1.61", "Mo 2.90 -0.27 0.00", "Mo 1.21 2.65 0.00", "Mo -3.82 -0.32 0.00", "Mo -2.18 -3.15 0.00", "Mo 1.30 -3.19 0.00", "Mo -2.11 2.72 0.00", "Se 2.83 1.63 1.64", "Se 2.83 1.63 -1.64"], "next_states_found": [{"higher_by_eV": {"HSE06": 0.05}, "net_spin_μB": 1, "structure": "One As lies on a site of Mo, with 6 Se at 2.58 (×4) and 2.61 (×2) Å."}]}], "lowest_neutral_shapes_of_the_search": [{"method": "r²SCAN+rVV10, roughly, in the small cell", "above_the_lowest_eV": 0.0, "net_spin_μB": 1, "structure": "One As lies 0.23 Å along the normal and 0.64 Å sideways from a site of Mo, with 5 Se at 2.46, 2.48, 2.50, 2.52 and 2.73 Å and 2 Mo at 2.83 Å. From it, that site's other neighbours are 1 Se at 3.45 Å."}, {"method": "r²SCAN+rVV10, roughly, in the small cell", "above_the_lowest_eV": 0.01, "net_spin_μB": 1, "structure": "One As lies 0.09 Å along the normal and 0.54 Å sideways from a site of Mo, with 4 Se at 2.50 (×2) and 2.52 (×2) Å and 2 Mo at 2.91 Å. From it, that site's other neighbours are 2 Se at 2.88 and 3.16 Å."}, {"method": "r²SCAN+rVV10, roughly, in the small cell", "above_the_lowest_eV": 0.02, "net_spin_μB": 1, "structure": "One As lies on a site of Mo, with 6 Se at 2.58 (×4) and 2.60 (×2) Å."}], "run_times": ["r²SCAN+rVV10 single point in our DFT code (48 atoms): 16 s on 4 vCPUs (AMD EPYC).", "r²SCAN+rVV10 rough relaxations of the search, up to eight in turn, in our DFT code, 19 runs (48 atoms): 92 to 2,239 s each on 4 vCPUs (AMD EPYC 9755).", "relaxations with a learned potential, and not DFT (48 atoms): 3 s on one shared H100.", "r²SCAN+rVV10 single point in our DFT code, 6 runs (108 atoms): 37 to 192 s each on 16 vCPUs (AMD EPYC, AMD EPYC 9755, Intel Xeon 6975P-C, Intel Xeon Platinum 8488C).", "r²SCAN+rVV10 relaxation in our DFT code, 16 runs (108 atoms): 108 to 464 s each on 16 vCPUs (AMD EPYC 9755, Intel Xeon 6975P-C).", "HSE06 single point in our DFT code (108 atoms): 18 s on one H200.", "HSE06 relaxation in our DFT code, 16 runs (108 atoms): 15 to 56 s each on one H100.", "HSE06 search for a lower electronic state in our DFT code, 8 runs (108 atoms): 44 to 176 s each on one H100.", "r²SCAN+rVV10 search for a lower electronic state in our DFT code, 9 runs (108 atoms): 471 to 2,113 s each on 16 vCPUs (AMD EPYC 9755, Intel Xeon 6975P-C).", "screened hybrid single point in our DFT code (108 atoms): 23 s on one H200.", "screened hybrid single point with a search for a lower electronic state in our DFT code, 4 runs (108 atoms): 65 to 131 s each on one H100.", "rev-vdW-DF2 single point in our DFT code (108 atoms): 30 s on 16 vCPUs (AMD EPYC).", "rev-vdW-DF2 relaxation with a search for a lower electronic state in our DFT code, 4 runs (108 atoms): 127 to 580 s each on 16 vCPUs (AMD EPYC 9755, Intel Xeon 6975P-C, Intel Xeon Platinum 8375C).", "r²SCAN+rVV10 spin–orbit single point in our DFT code (108 atoms): 14 s on one H200.", "r²SCAN+rVV10 spin–orbit single point with a search for a lower electronic state in our DFT code, 4 runs (108 atoms): 24 to 85 s each on one H100."]}